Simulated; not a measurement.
{"formula": "ScNb5Ru6", "space_group": "P2/m", "property": "relaxed structure and formation energy", "method": {"name": "r²SCAN", "program": "dft", "known_error": "On alloys and other crystals with few anions or none in our tests, it missed measured formation enthalpies by 0.05 eV per atom and volumes by 1.5% on average. Its competing phases and elements may have used any of our builds. Put on one zero, their energies agreed within 0.13 meV per atom in nine of ten, but about one magnetic run in fifty ended in another state."}, "notes": ["A learned potential took the relaxation's first steps, and DFT finished it. No distortion of lower symmetry was looked for, except any that an order of spins or orbitals brings, so the crystal may be unstable against one.", "The hull is built from a list of measured and predicted phases of these elements, in the same method. Most of those were relaxed by a learned potential and then loosely by DFT, which in a few left the potential's cell as it was.", "In our tests the cohesive energies of 22 transition metals missed by 0.4 eV per atom on average, and a compound carries its elements' errors in proportion.", "The states at the Fermi level are averaged over about 0.1 eV.", "A label such as Nb1 counts that element's sites, in the structure's order.", "The formation energy is relative to hcp Sc (ferromagnetic in r²SCAN, unlike the real metal; the moments lower that metal by about 40 meV per Sc atom), bcc Nb and hcp Ru.", "Our list of phases has no other structure of this formula, so none was compared."], "structure": {"cell": {"a": 4.483, "b": 6.187, "c": 7.08, "beta": 105.15}, "sites": [["Sc", "1a", 0, 0, 0], ["Nb", "1b", 0, 0.5, 0], ["Nb", "2m", 0.3511, 0, 0.6605], ["Nb", "2n", 0.3486, 0.5, 0.6567], ["Ru", "2j", 0.5, 0.2537, 0], ["Ru", "4o", 0.1363, 0.251, 0.3201]], "relaxed_in": "r²SCAN", "before_relaxation": {"source": "a calculated one from the Alexandria database", "space_group": "P2/m", "cell": {"a": 4.526, "b": 6.207, "c": 7.127, "beta": 105.23}, "sites": [["Sc", "1a", 0, 0, 0], ["Nb", "1b", 0, 0.5, 0], ["Nb", "2m", 0.3506, 0, 0.6599], ["Nb", "2n", 0.3486, 0.5, 0.6564], ["Ru", "2j", 0.5, 0.2531, 0], ["Ru", "4o", 0.1363, 0.2505, 0.32]]}}, "values": {"formation_energy_eV_per_atom": -0.354, "energy_above_hull_meV_per_atom": 51, "cohesive_energy_eV_per_atom": 6.52, "band_gap_eV": 0.0, "states_at_fermi_level_per_eV_per_atom": 0.8, "unenhanced_sommerfeld_coefficient_mJ_per_K2_per_mol_of_atoms": 1.89, "density_g_per_cm3": 9.78, "volume_Å3_per_atom": 15.79, "magnetic_order": "none", "dimensions_of_bonding": 3, "is_polar": false, "nearest_neighbours_Å": {"Nb–Ru": 2.68, "Sc–Ru": 2.68}, "neighbours": {"Sc": "8 Ru (4 at 2.68 and 4 at 2.74 Å) and 6 Nb (2 at 3.09, 2 at 3.20 and 2 at 3.25 Å)", "Nb1": "8 Ru (4 at 2.68 and 4 at 2.71 Å), 2 Sc at 3.09 Å and 4 Nb (2 at 3.21 and 2 at 3.27 Å)", "Nb2": "8 Ru at 2.71 to 2.82 Å, 4 Nb (1 at 2.92, 2 at 3.09 and 1 at 3.37 Å) and 2 Sc at 3.20 and 3.25 Å", "Nb3": "8 Ru at 2.70 to 2.80 Å and 6 Nb at 2.89 to 3.33 Å", "Ru1": "6 Nb (2 at 2.71 and 4 at 2.80 Å), 2 Sc at 2.74 Å and 6 Ru at 3.05 to 3.15 Å", "Ru2": "7 Nb at 2.68 to 2.82 Å, 1 Sc at 2.68 Å and 5 Ru at 3.08 to 3.15 Å"}, "lowest_mixture_of_other_formulas": [{"formula": "NbRu", "space_group": "Immm", "share_of_atoms": 0.667, "formation_energy_eV_per_atom": -0.309, "structure_is_by_analogy": true}, {"formula": "ScNbRu2", "space_group": "Fm-3m", "share_of_atoms": 0.333, "formation_energy_eV_per_atom": -0.595, "structure_is_from": "the Materials Project"}], "energy_above_that_mixture_meV_per_atom": 51}, "notes_on_the_results": {"notes": ["No lower state came from starting with parallel or opposed spins."]}, "run_times": {"relaxation_and_ground_state": ["The learned potential PET-MAD, first guess at the structure, which DFT may not use (12 atoms): 14 s on 4 vCPUs (AMD EPYC).", "r²SCAN single point, 3 runs (12 atoms): from 17 s (200 k-points, light settings) to 25 s (180 k-points, light settings) on 4 vCPUs (AMD EPYC), summing to 64 s.", "r²SCAN single point, 18 runs: from 7 s (12 atoms, 180 k-points, spin-polarised, light settings) to 27 s (24 atoms, 100 k-points, spin-polarised, light settings) on 16 vCPUs, summing to 4.4 min.", "r²SCAN relaxation, 2 runs (12 atoms): 17 s (192 k-points, 6 steps) and 43 s (480 k-points, 5 steps) on 16 vCPUs.", "r²SCAN single point with band energies (12 atoms, 270 k-points, bands at 348 k-points): 21 s on 16 vCPUs (AMD EPYC).", "Together these used 98 vCPU-minutes."]}}